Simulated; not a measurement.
{"formula": "Cu2AgSn", "space_group": "Fm-3m", "property": "optical response and colour of a metal", "method": {"name": "r²SCAN", "program": "dft", "known_error": "In our tests on 21 metals, its reflectance near 633 nm missed the measured one by 4 percentage points in the median, but by 19 to 28 in copper, TiN and AuAl₂, and in an earlier test by 38 in VN."}, "notes": ["The spectrum is that of independent particles, without local fields or spin–orbit coupling. The free electrons' damping isn't calculated, but taken as 0.1 eV. The transitions between bands are smeared by 0.1 eV, and their lifetimes, which would smooth peaks and dips, are left out.", "A reflectance is a flat surface's at normal incidence, and the colour is that of its mirror reflection in daylight. They and ε are means over polarisations. The film is free-standing and has that mean ε, and the sunlight is AM1.5G. The sphere is far smaller than the wavelength, and a value for a range is a mean over photon energy.", "r²SCAN puts the filled d bands of Cu and Ag too high, so any transitions from them begin too low, in a true metal by some tenths of an eV.", "The lowest plasmon is taken as the first energy at which ε₁ rises through zero with an ε₂ under 2, or under 5 if that zero is sharp. The strongest peak of energy loss can lie far higher. Over 8 eV ε₁ often grazes zero, so the plasmon can be many eV wide, and another zero could have counted. Its energy hasn't been tested against measurement.", "The remaining notes are on the crystal's structure and ground state.", "r²SCAN puts grey tin, the reference for Sn, about 0.1 eV per atom too far below white tin, the metal (against the real difference in Mehl et al., arXiv:2010.07168). So a metal's formation energy can be about 0.1 eV too high for each Sn atom, as our fit to measured intermetallics also finds, with a wide scatter. That changes its energy above the hull only where elemental Sn is a competing phase."], "structure": {"cell": {"a": 6.301}, "sites": [["Cu", "8c", 0.25, 0.25, 0.25], ["Ag", "4a", 0, 0, 0], ["Sn", "4b", 0.5, 0.5, 0.5]], "relaxed_in": "r²SCAN", "starting_structure": "a calculated one from the Alexandria database"}, "values": {"unscreened_plasma_energy_of_free_electrons_eV": 7.49, "lowest_plasmon_eV": 12.76, "interband_onset_eV": null, "reflectance_percent": {"450 nm": 62, "550 nm": 62, "633 nm": 54, "650 nm": 53}, "permittivity_at_633_nm": {"ε1": 2.7, "ε2": 22}, "interband_ε2": {"0.5 eV": 47, "0.75 eV": 19, "1 eV": 6.6, "1.25 eV": 3.5, "1.5 eV": 9.6, "2 eV": 23, "3 eV": 14, "5 eV": 6.7}, "colour_CIELAB": {"L*": 82, "a*": -4, "b*": -2, "C*": 4}, "sunlight_absorbed_by_an_opaque_piece_percent": 32, "daylight_through_a_10_nm_film_percent": 17, "absorption_of_a_small_sphere_in_water_um2_per_um3": {"400 to 700 nm": 13, "700 to 1350 nm": 6.9}, "mean_interband_ε2_from_800_to_2500_nm": 15}, "ground_state": {"method": "r²SCAN", "program": "dft", "energy_above_hull_meV_per_atom": 100, "magnetic_order": "none"}, "notes_on_the_results": {"notes": ["The mean ε₁ first rises through zero at 1.61 eV, but with an ε₂ of 15 that is too damped to count as a plasmon. The lowest zero that is sharp, or has little loss, is the plasmon at 12.76 eV.", "Up to 8 eV, the mean ε₂ of the transitions between bands has local peaks of 49 at 0.5 eV and 26 at 2.2 eV. It is already over 1 at 0.3 eV, the lowest energy that is looked at, so no onset is given. A clear window, in which it stays under 1 just above the plasmon, is looked for only where the plasmon lies under 5 eV.", "Between 0.5 and 5 eV, a small sphere of it in water absorbs with its most prominent peak at 1.44 eV, where its cross-section for each volume is 16 μm² per μm³ and ε is −5.6 + 8.9i. By 5 eV that cross-section has risen further, to 80. The sphere's plasmon needs ε₁ near −3.5 and a small ε₂."]}, "run_times": {"this_property": ["r²SCAN single point with independent-particle optics (4 atoms, 1,024 k-points, 56 bands, k·p interpolation between the k-points): 12 s on 4 vCPUs (AMD EPYC)."]}}